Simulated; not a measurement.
{"formula": "BaSrPdO4", "space_group": "I4mm", "property": "relaxed structure and formation energy", "method": {"name": "r²SCAN", "program": "dft", "known_error": "On oxides and halides in our tests, it missed measured formation enthalpies by 0.07 eV per atom and volumes by 1% on average. Its competing phases and elements may have used any of our builds. Put on one zero, their energies agreed within 0.13 meV per atom in nine of ten, but about one magnetic run in fifty ended in another state."}, "notes": ["A learned potential took the relaxation's first steps, and DFT finished it. No distortion of lower symmetry was looked for, except any that an order of spins or orbitals brings, so the crystal may be unstable against one.", "The hull is built from a list of measured and predicted phases of these elements, in the same method. Most of those were relaxed by a learned potential and then loosely by DFT, which in a few left the potential's cell as it was.", "In our tests the cohesive energies of 22 transition metals missed by 0.4 eV per atom on average, and a compound carries its elements' errors in proportion.", "The states at the Fermi level are averaged over about 0.1 eV.", "A label such as O1 counts that element's sites, in the structure's order.", "Our list of phases has no other structure of this formula, so none was compared."], "values": {"formation_energy_eV_per_atom": -1.996, "energy_above_hull_meV_per_atom": 63, "cohesive_energy_eV_per_atom": 4.75, "band_gap_eV": 0.0, "states_at_fermi_level_per_eV_per_atom": 0.26, "unenhanced_sommerfeld_coefficient_mJ_per_K2_per_mol_of_atoms": 0.62, "density_g_per_cm3": 6.39, "volume_Å3_per_atom": 14.67, "magnetic_order": "none", "dimensions_of_bonding": 3, "is_polar": true, "nearest_neighbours_Å": {"Pd–O": 2.01, "Ba–O": 2.54, "Sr–O": 2.54}, "neighbours": {"Ba": "9 O (1 at 2.54, 4 at 2.83 and 4 at 2.86 Å)", "Sr": "9 O (1 at 2.54, 4 at 2.58 and 4 at 2.83 Å)", "Pd": "6 O (4 at 2.01 and 2 at 2.04 Å) [PdO₆ octahedron, angles 84 to 96°]", "O1": "1 Pd at 2.04 Å, 1 Sr at 2.54 Å and 4 Ba at 2.83 Å", "O2": "1 Pd at 2.04 Å, 1 Ba at 2.54 Å and 4 Sr at 2.83 Å", "O3": "2 Pd at 2.01 Å (168° apart), 2 Sr at 2.58 Å and 2 Ba at 2.86 Å"}, "shortest_distances_of_other_pairs_Å": {"Ba–Pd": 3.37, "Sr–Pd": 3.38, "Ba–Sr": 3.69, "Ba–Ba": 4.0, "Sr–Sr": 4.0, "Pd–Pd": 4.0}, "lowest_mixture_of_other_formulas": [{"formula": "BaPdO3", "space_group": "P6_3cm", "share_of_atoms": 0.417, "formation_energy_eV_per_atom": -1.664, "structure_is_by_analogy": true}, {"formula": "Sr4PdO6", "space_group": "R-3c", "share_of_atoms": 0.393, "formation_energy_eV_per_atom": -2.442, "structure_is_from": "the Materials Project"}, {"formula": "Ba5Pd2O9", "space_group": "P321", "share_of_atoms": 0.191, "formation_energy_eV_per_atom": -2.133, "structure_is_by_analogy": true}], "energy_above_that_mixture_meV_per_atom": 63}, "structure": {"cell": {"a": 3.997, "c": 12.86}, "sites": [["Ba", "2a", 0, 0, 0], ["Sr", "2a", 0, 0, 0.287], ["Pd", "2a", 0, 0, 0.6434], ["O", "2a", 0, 0, 0.4848], ["O", "2a", 0, 0, 0.8021], ["O", "4b", 0, 0.5, 0.1596]], "relaxed_in": "r²SCAN", "before_relaxation": {"source": "a calculated one from the Alexandria database", "space_group": "I4mm", "cell": {"a": 4.079, "c": 12.941}, "sites": [["Ba", "2a", 0, 0, 0], ["Sr", "2a", 0, 0, 0.2844], ["Pd", "2a", 0, 0, 0.6432], ["O", "2a", 0, 0, 0.4826], ["O", "2a", 0, 0, 0.8022], ["O", "4b", 0, 0.5, 0.1561]]}}, "notes_on_the_results": {"notes": ["Through its 9 O, Ba shares faces with 4 Ba, 1 Sr and 4 Pd, edges with 4 Sr, and corners with 4 Ba, 4 Sr and 1 Pd. Through its 9 O, Sr shares faces with 1 Ba, 4 Sr and 4 Pd, edges with 4 Ba, and corners with 4 Ba, 4 Sr and 1 Pd. Through its 6 O, Pd shares faces with 4 Ba and 4 Sr, and corners with 1 Ba, 1 Sr and 4 Pd (Pd–O–Pd 168°).", "The formation energy is relative to bcc Ba, fcc Sr (ferromagnetic in r²SCAN, unlike the real metal; the moments lower that metal by about 8 meV per Sr atom), fcc Pd (ferromagnetic in r²SCAN, unlike the real metal; the moments lower that metal by about 10 meV per Pd atom) and O₂ molecules.", "No lower state came from starting with parallel or opposed spins.", "It has no gap, as the valence and conduction bands overlap, by at least 0.37 eV."]}, "run_times": {"relaxation_and_ground_state": ["The learned potential PET-MAD, first guess at the structure, which DFT may not use (7 atoms): 12 s on 4 vCPUs (AMD EPYC).", "r²SCAN single point, 10 runs: from 6 s (7 atoms, 100 k-points, spin-polarised) to 21 s (14 atoms, 128 k-points, spin-polarised, light settings) on 4 vCPUs (AMD EPYC), summing to 2.0 min.", "r²SCAN single point (14 atoms, 144 k-points, spin-polarised, light settings): 15 s on 16 vCPUs (AMD EPYC).", "r²SCAN relaxation (7 atoms, 400 k-points, 5 steps): 18 s on 4 vCPUs (AMD EPYC).", "r²SCAN single point with band energies, 2 runs (7 atoms, 400 k-points): 8 s (bands at 7 k-points) and 22 s (bands at 210 k-points) on 4 vCPUs (AMD EPYC).", "r²SCAN single point with band energies (7 atoms, 400 k-points, bands at 625 k-points): 12 s on 16 vCPUs (AMD EPYC).", "Together these used 19 vCPU-minutes."]}}